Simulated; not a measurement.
{"formula": "Ce6N5", "space_group": "C2/m", "property": "magnetic ground state among collinear orders", "method": {"name": "r²SCAN", "program": "dft", "known_error": "On compounds of Ce, Yb and the actinides in our tests, it told rightly whether a magnet has a net moment or is an antiferromagnet in 29 of 41, and gave moments to 30 of 43 that have no magnetic order. Its competing phases and elements may have used any of our builds. Put on one zero, their energies agreed within 0.13 meV per atom in nine of ten, but about one magnetic run in fifty ended in another state."}, "notes": ["The moments are spins alone, and a site's is that within a sphere whose radius is about 0.4 of its atom's shortest bond.", "A label such as Ce1 counts that element's sites, in the structure's order.", "r²SCAN leaves the 4f electron of trivalent Ce at the Fermi level, which can make an insulator a metal. A partly filled 4f shell has several states in r²SCAN, and a calculation can end in one that is up to 0.1 eV per atom above the lowest.", "r²SCAN can give a metal moments that are too large, or that the real one lacks, and can choose the wrong order.", "The moment on Ce is the spin alone, without the orbital moment, which opposes the spin and is usually larger."], "caution": "Some of these results are doubtful; see the notes after them.", "structure": {"cell": {"a": 6.242, "b": 10.801, "c": 6.243, "beta": 109.75}, "sites": [["Ce", "4i", 0.2415, 0, 0.7585], ["Ce", "8j", 0.2457, 0.1712, 0.2477], ["N", "2a", 0, 0, 0], ["N", "4g", 0, 0.3261, 0], ["N", "4h", 0, 0.1655, 0.5]], "relaxed_in": "r²SCAN", "starting_structure": "a calculated one from the Alexandria database"}, "values": {"magnetic_order": "antiferromagnetic", "kind_of_order_is_decided_in_this_method": true, "net_moment_μB_per_formula_unit": 0.0, "site_moments_μB": {"Ce1": [0.72, -0.72], "Ce2": [0.66, -0.66], "N1": [0.05, -0.05], "N2": [0.05, -0.05]}, "list_of_orders": [{"order": "the ground state's order (spins opposed in 1/5 of the Ce2–Ce2 pairs at 3.55 Å, none of the Ce1–Ce2 pairs at 3.55 Å, none of the Ce1–Ce1 pairs at 4.94 Å, none of the Ce1–Ce2 pairs at 5.03 Å, all at 5.07 Å, all of the Ce2–Ce2 pairs at 5.07 Å and none at 5.12 Å)", "energy_meV_per_magnetic_atom": -7.7}, {"order": "spins opposed in 3/5 of the Ce2–Ce2 pairs at 3.55 Å, 1/3 of the Ce1–Ce2 pairs at 3.55 Å, none of the Ce1–Ce1 pairs at 4.94 Å, all of the Ce1–Ce2 pairs at 5.03 Å, none at 5.07 Å, all of the Ce2–Ce2 pairs at 5.07 Å and none at 5.12 Å", "energy_meV_per_magnetic_atom": -6.0}, {"order": "spins opposed in 3/5 of the Ce2–Ce2 pairs at 3.55 Å, 2/3 of the Ce1–Ce2 pairs at 3.55 Å, none of the Ce1–Ce1 pairs at 4.94 Å, none of the Ce1–Ce2 pairs at 5.03 Å, all at 5.07 Å, all of the Ce2–Ce2 pairs at 5.07 Å and none at 5.12 Å", "energy_meV_per_magnetic_atom": -3.9}, {"order": "parallel spins", "energy_meV_per_magnetic_atom": 0}, {"order": "spins opposed in 3/5 of the Ce2–Ce2 pairs at 3.55 Å, 1/3 of the Ce1–Ce2 pairs at 3.55 Å, all of the Ce1–Ce1 pairs at 4.94 Å, all of the Ce1–Ce2 pairs at 5.03 Å, all at 5.07 Å, all of the Ce2–Ce2 pairs at 5.07 Å and all at 5.12 Å", "energy_meV_per_magnetic_atom": 9.1}]}, "ground_state": {"method": "r²SCAN", "program": "dft", "energy_above_hull_meV_per_atom": 38}, "notes_on_the_results": {"notes": ["By their coarse meshes of k-points, the list's energies can be several meV off.", "Spins are opposed in 1/5 of the Ce2–Ce2 pairs at 3.55 Å and in none of the Ce1–Ce2 pairs at 3.55 Å. The spins form (001) layers 3.0 Å apart, two up and two down. The pairs that N bridges at over 140° are Ce–N–Ce at 4.93 to 5.13 Å (176 to 180°), all parallel; and Ce–N–Ce at 5.07 Å (178°) and 5.09 Å (177°), all opposed.", "This is the lowest state found from 27 collinear starts. The list's distances and energies, per Ce, are from rougher runs with fewer k-points, on the structure relaxed from parallel spins. With the two compared states relaxed and with the full k-points, this state lies 7.4 meV per Ce below parallel spins. The list leaves out further states, from +1.3 up."]}}